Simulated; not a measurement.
{"material": "amorphous Si₈₅Ca₁₅ oxide", "family": "silicate glasses and oxynitrides", "design": {"base": "Si", "second": "Ca", "second_percent": 15, "third": null, "third_percent": 0, "fourth": null, "fourth_percent": 0, "nitrogen": 0}, "nominal_atomic_percent": {"Ca": 5.26, "O": 64.91, "Si": 29.82}, "method": "The learned potential PET-MAD-S 1.6 cooled 6 melts of about 101 atoms (starting temperature 4000 to 4400 K) at 88 to 97 K/ps, with its pressure corrected to DFT's, to 45% of their starting temperature, and then to 300 K in a few ps. r²SCAN+rVV10 then relaxed each glass's atoms and volume at 0 K. Springs kept the hot anions from pairing. So fast a quench leaves more disorder than a real glass has, and the composition may really crystallise or unmix. VASP then calculated the cells in r²SCAN+rVV10 at one k-point, without spin. A cell counts as relaxed if no force is over 0.15 eV/Å. A learned potential proposes how the ions follow a strain or a field, and directions in which it slides are pinned. That can leave one cell's modulus a fifth too high. The moduli are Voigt's averages, an upper bound. Neighbours are counted within 1.32 times the cation's usual distance to its three nearest anions, and their means are over the cations. The mean bond length averages each kind of bond's median. The formation energy is from the elements' crystals and molecules, whose runs had their own cutoff and k-meshes, with no correction. The electrons' responses are plain r²SCAN's. The spectrum is of independent electrons on a finer mesh, with the empty bands raised by HSE06's shift. Tauc's line is fitted where α is 30,000 to 200,000 per cm, and no gap is given where it ends well below the cells' lowest transitions. The index is at 633 nm, from ε∞ in a finite field, with that spectrum's dispersion.", "check_against_measurements": {"summary": "Against measurements on dense films and bulk glasses of oxides and oxynitrides, this method's mean error, and its root-mean-square error in a change, were: density 1% low and 5% (45 cases); Young's modulus 18% low and 21% (29 cases); index 1% high and 3% (34 cases); dielectric constant κ 3% low and 37% (76 cases); Tauc gap 13% low and 23% (31 cases, and 1 with no value). Over amorphous materials of all sorts, they were 1% high and 2% for 50 bond lengths, and 1% high and 13% for 53 coordination numbers. No formation energy or thermal conductivity was compared.", "properties": {"density": {"bar": "met", "least_change_taken_as_resolved": "12%"}, "Young's modulus": {"bar": "missed, with an error in a change of 21% (23% among films), against a bar of 11% and 64% for predicting no change", "least_change_taken_as_resolved": "26%"}, "refractive index": {"bar": "missed, with an error in a change of 4.1% among films, against a bar of 3.5% and 19% for predicting no change", "least_change_taken_as_resolved": "7%"}, "dielectric constant κ": {"bar": "missed, with an error in a change of 37% (45% among films), against a bar of 15% and 90% for predicting no change", "least_change_taken_as_resolved": "45%"}, "Tauc gap": {"bar": "missed, with an error in a change of 23%, against a bar of 9% and 39% for predicting no change", "least_change_taken_as_resolved": "26%"}, "mean bond length": {"bar": "missed, with an error in a change of 2.7% among films, against a bar of 2% and 22% for predicting no change", "least_change_taken_as_resolved": "4%"}, "mean coordination number": {"bar": "missed, with an error in a change of 13% (15% among films), against a bar of 10% and 69% for predicting no change", "least_change_taken_as_resolved": "17%"}}}, "density_g_per_cm3": {"mean": 2.383, "standard_error": 0.046, "cells": 6}, "youngs_modulus_gpa": {"mean": 65.686, "standard_error": 3.02, "cells": 5}, "refractive_index": {"mean": 1.508, "standard_error": 0.009, "cells": 4}, "static_dielectric_constant": {"mean": 5.205, "standard_error": 0.089, "cells": 4}, "tauc_gap_ev": {"mean": 6.788, "standard_error": 0.099, "cells": 4}, "mean_coordination": {"mean": 4.255, "standard_error": 0.041, "cells": 6}, "mean_bond_length_angstrom": {"mean": 1.785, "standard_error": 0.011, "cells": 6}, "formation_energy_ev_per_atom": {"mean": -3.026, "standard_error": 0.005, "cells": 6}, "reuss_lower_bound_on_youngs_modulus_gpa": 57.568, "neighbours": {"Ca": {"O": {"number": 5.625, "median_distance_angstrom": 2.439}}, "O": {"Ca": {"number": 0.459, "median_distance_angstrom": 2.439}, "Si": {"number": 1.842, "median_distance_angstrom": 1.622}}, "Si": {"O": {"number": 4.011, "median_distance_angstrom": 1.622}}}, "spectrum": {"note": "Near and below the gap it includes the defect states that so fast a quench leaves.", "photon_energy_ev": [5.8, 6.3, 6.8, 7.3, 7.8, 8.3, 8.8, 9.3, 9.8], "epsilon_2": [0.002, 0.016, 0.054, 0.094, 0.173, 0.321, 0.53, 0.866, 1.14]}, "notes_on_the_results": {"remarks": ["Cell 1 gave no elastic constants. They came out unstable, which this method's noise can cause.", "HSE06's highest filled and lowest empty levels at Γ, which may be a defect's, lie 5.50, 5.72, 5.77, 5.56 eV apart in the cells. It puts the six levels on each side of the gap 1.13 eV further apart, on average, than r²SCAN does.", "Tauc's line is fitted to the cells' mean r²SCAN spectrum of independent electrons, raised by that much, where α is 30,000 to 200,000 cm⁻¹. α first reaches 10,000 cm⁻¹ at 6.75 eV and 100,000 cm⁻¹ at 8.50 eV.", "The cells' own indices are 1.518, 1.481, 1.522, 1.510, and those cells' mean density is 2.364 g/cm³."]}, "run_times": ["melt and quench on the learned potential PET-MAD-S 1.6 (with VASP's single points, to correct its pressure), 6 runs (100 to 102 atoms): 6,552 to 7,205 s each on 4 vCPUs (AMD EPYC).", "r²SCAN+rVV10 relaxation in VASP, 6 runs (100 to 102 atoms): 308 to 708 s each on 16 vCPUs (AMD EPYC, Intel Xeon).", "r²SCAN response to a field in VASP, 4 runs (100 to 102 atoms): 1,698 to 2,013 s each on 16 vCPUs (AMD EPYC).", "r²SCAN response to a field in VASP (again, by damped steps, as the Born charges had missed their sum rule), 2 runs (100 atoms): 1,544 to 1,910 s each on 16 vCPUs (AMD EPYC).", "r²SCAN+rVV10 force constants in VASP, 4 runs (100 to 102 atoms): 508 to 646 s each on 16 vCPUs (AMD EPYC).", "r²SCAN+rVV10 elastic constants in VASP, with no result: 2,038 s on 16 vCPUs (AMD EPYC).", "HSE06 levels in VASP, 4 runs (100 to 102 atoms): 149 to 241 s each on 16 vCPUs (AMD EPYC).", "r²SCAN optical spectrum in VASP, 4 runs (100 to 102 atoms): 466 to 881 s each on 16 vCPUs (AMD EPYC).", "r²SCAN+rVV10 elastic constants in VASP, 5 runs (100 to 102 atoms): 724 to 1,412 s each on 16 vCPUs (AMD EPYC, Intel Xeon)."]}